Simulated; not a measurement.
{"formula": "KNbI6", "space_group": "F-43m", "property": "orbital make-up of the electronic states", "method": {"name": "r²SCAN+rVV10, with Löwdin's projections of the states", "program": "our DFT code", "known_error": "In our tests on 61 crystals, our DFT code and VASP agreed within 0.05 eV on a centre and 1 point on a share nine times in ten, but another choice of orbitals often changes a share by 10 to 60% of itself, and typically moves a centre by 0.1 eV, or by 0.3 for an early metal's d and 0.7 for a metal's p."}, "notes": ["Our DFT code projects the states on free atoms' orbitals, made orthogonal by Löwdin's method, and our own script averages over energy, so counts and shares are approximate.", "A shell's centre is the mean energy of the middle 80% of its filled states, over all its element's atoms, and its marks are the means around their 10% and 90% points. Its count includes its share of the bonds, so a formally empty shell has one too.", "Energies are from the valence-band top, and states are counted down to −17 eV. A shell may have gaps between its marks, so its centre is a mean and needn't be a level. Weight in a distant band can pull a mark far out, and the centre too.", "The shares of the highest filled and the lowest empty state are means over any states that are degenerate with them. Those within 0.3 eV can differ, since a flatter band nearby can outweigh that state.", "The rest of the states lies in shells that aren't named, such as most elements' outer s, or in no orbital, as between the atoms. Most metals' empty p shells aren't projected on, so their neighbours' counts and shares take in part of that weight.", "These states are calculated without spin–orbit coupling, which would split I 5p.", "The remaining notes are on the crystal's structure and ground state.", "With spin–orbit coupling a gap in r²SCAN+rVV10 is usually too narrow, so it needn't be nearer the real one than the gap without."], "caution": "The crystal's structure or ground state is in some doubt; see the notes after the results.", "values": {"filled_shells": {"K 3p": {"electrons_per_atom": 6.0, "centre_eV": -13.76, "lower_mark_eV": -13.8, "upper_mark_eV": -13.7}, "Nb 4d": {"electrons_per_atom": 3.9, "centre_eV": null, "lower_mark_eV": null, "upper_mark_eV": -2.0}, "I 5p": {"electrons_per_atom": 5.2, "centre_eV": -1.82, "lower_mark_eV": -3.4, "upper_mark_eV": -0.5}}, "shares_within_0.3_eV_of_the_valence_band_top_percent": {"I 5p": 99}, "shares_within_0.3_eV_of_the_conduction_band_bottom_percent": {"Nb 4d": 69, "I 5p": 28, "the rest": 4}, "shares_of_the_highest_filled_state_percent": {"I 5p": 100}, "shares_of_the_lowest_empty_state_percent": {"Nb 4d": 75, "I 5p": 20, "the rest": 5}}, "structure": {"cell": {"a": 11.245}, "sites": [["K", "4a", 0, 0, 0], ["Nb", "4c", 0.25, 0.25, 0.25], ["I", "24g", 0.0044, 0.25, 0.25]], "relaxed_in": "r²SCAN+rVV10", "starting_structure": "a calculated one, made by putting other elements into a structure from the Materials Project or the Crystallography Open Database and relaxing it with the learned potential PET-OMat"}, "ground_state": {"method": "r²SCAN+rVV10", "program": "our DFT code", "energy_above_hull_meV_per_atom": 71, "magnetic_order": "none"}, "notes_on_the_results": {"notes": ["Part of Nb 4d lies far down, among the s bands, which pull its lower mark down to −7.1 eV, and can pull its centre too, which comes out at −3.05 eV, so neither is given as a value.", "The highest energy at which K 3p holds most of the states is −13.72 eV, and the next band begins 0.95 eV above that.", "The remaining notes are on the crystal's structure and ground state.", "The crystal's relaxation began in space group R3m with 8 atoms in the primitive cell, and ended within 0.03 Å of the higher symmetry of space group F-43m.", "At its size, the gap in r²SCAN+rVV10 is typically 20 to 40% too narrow, by our tests, and can be under half the real one."]}, "run_times": {"this_property": ["Our DFT code, r²SCAN+rVV10 single point with density of states (8 atoms, 5×5×5 k-mesh, 9×9×9 k-mesh for the density of states): 37 s on 16 vCPUs (Intel Xeon)."]}}